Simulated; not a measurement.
{"formula": "HfNb2C3", "space_group": "Immm", "property": "orbital make-up of the electronic states", "method": {"name": "r²SCAN, with Löwdin's projections of the states", "program": "our DFT code", "known_error": "In our tests on 61 crystals, our DFT code and VASP agreed within 0.05 eV on a centre and 1 point on a share nine times in ten, but another choice of orbitals often changes a share by 10 to 60% of itself, and typically moves a centre by 0.1 eV, or by 0.3 for an early metal's d and 0.7 for a metal's p."}, "notes": ["Our DFT code projects the states on free atoms' orbitals, made orthogonal by Löwdin's method, and our own script averages over energy, so counts and shares are approximate.", "A shell's centre is the mean energy of the middle 80% of its filled states, over all its element's atoms, and its marks are the means around their 10% and 90% points. Its count includes its share of the bonds, so a formally empty shell has one too.", "Energies are from the Fermi level, and states are counted down to −17 eV. A shell may have gaps between its marks, so its centre is a mean and needn't be a level. Weight in a distant band can pull a mark far out, and the centre too.", "Densities of states are of both spins, and are converged to about 5%, except beside narrow peaks and in dips. Those at the Fermi level are averaged over about 0.1 eV, so beside a steep edge they take in its tail.", "The rest of the states lies in shells that aren't named, such as most elements' outer s, or in no orbital, as between the atoms. Most metals' empty p shells aren't projected on, so their neighbours' counts and shares take in part of that weight.", "These states are calculated without spin–orbit coupling, which would split Hf 5d."], "values": {"filled_shells": {"Hf 5d": {"electrons_per_atom": 2.8, "centre_eV": null, "lower_mark_eV": null, "upper_mark_eV": -1.9}, "Nb 4d": {"electrons_per_atom": 3.8, "centre_eV": null, "lower_mark_eV": null, "upper_mark_eV": -1.2}, "C 2p": {"electrons_per_atom": 3.3, "centre_eV": -4.15, "lower_mark_eV": -6.0, "upper_mark_eV": -1.8}}, "states_at_the_fermi_level_per_eV_per_atom": 0.29, "mean_states_per_eV_per_atom_in_ranges_from_the_fermi_level": {"−1.5 to 0 eV": 0.23, "−0.3 to 0 eV": 0.27, "0 to 0.3 eV": 0.32, "0 to 1.5 eV": 0.4}, "shares_at_the_fermi_level_percent": {"Nb 4d": 55, "C 2p": 28, "Hf 5d": 12, "the rest": 4}, "states_at_the_fermi_level_per_eV_per_atom_of_its_element": {"Hf 5d": 0.21, "Nb 4d": 0.48, "C 2p": 0.16}}, "structure": {"cell": {"a": 3.204, "b": 4.529, "c": 9.607}, "sites": [["Hf", "2a", 0, 0, 0], ["Nb", "4i", 0, 0, 0.3348], ["C", "2d", 0.5, 0, 0.5], ["C", "4j", 0.5, 0, 0.1687]], "relaxed_in": "r²SCAN", "starting_structure": "a calculated one from the Alexandria database"}, "ground_state": {"method": "r²SCAN", "program": "our DFT code", "energy_above_hull_meV_per_atom": 3, "magnetic_order": "none"}, "notes_on_the_results": {"notes": ["Part of Hf 5d lies far down, among the s bands, which pull its lower mark down to −11.6 eV, and can pull its centre too, which comes out at −4.92 eV, so neither is given as a value.", "Part of Nb 4d lies far down, among the s bands, which pull its lower mark down to −10.0 eV, and can pull its centre too, which comes out at −4.47 eV, so neither is given as a value.", "Within 1.5 eV of the Fermi level the density of states, per eV and atom and averaged over about 0.1 eV, is highest (0.55) at the upper end of that range. Within 1.5 eV of the Fermi level it is lowest (0.13) at the lower end of that range."]}, "run_times": {"this_property": ["Our DFT code, r²SCAN single point with density of states (6 atoms, 12×12×12 k-mesh, 22×22×22 k-mesh for the density of states): 26 s on 16 vCPUs (AMD EPYC)."]}}